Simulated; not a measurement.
{"subject": "Diffusion of one Zr adatom on Cu(110)", "series": ["Adatoms on Cu(110), in which the adatom changes", "Zr adatoms on metals' fcc (110) faces, in which the substrate's metal changes"], "substrate": "The cell has Cu₈₄ and one adatom, in 10.07 × 10.68 Å at 90°, and is 23.1 Å high. It was cut from the fcc crystal (a = 3.561 Å in r²SCAN+rVV10), with close-packed rows along x, and its lowest 36 atoms are held. The clean slab was relaxed in each semilocal method, also from one random shake, which found nothing lower by over 0.02 eV. No other reconstruction was tried, whatever the real face does.", "method": {"r²SCAN+rVV10": "Plane-wave PAW in the DFT code, with a cutoff of 450 eV (the middle of a smooth one), 3 × 3 k-points centred on Γ, Gaussian smearing of 0.15 eV extrapolated to zero, and a dipole correction. Spin is collinear, with a free moment. Each site and saddle is converged to 0.03 eV/Å on DFT's own forces, and each saddle's DFT curvature along its path is negative or nearly zero, unless a doubt says otherwise. Forces had an SCF tolerance of 1e-6 eV an atom, which is looser than the default. Each energy had the default, and the program's search for lower electronic states.", "PBEsol": "Converged in the same way at its own lattice constant (+0.1%), with a cutoff of 420 eV. Its points began at r²SCAN+rVV10's, and it had no search of its own for other sites or paths.", "RPBE": "Converged in the same way at its own lattice constant (+3.2%), with a cutoff of 420 eV. Its points began at r²SCAN+rVV10's, and it had no search of its own for other sites or paths.", "search": "The learned potential PET-MAD-S v1.6.0, corrected to this case's 22 r²SCAN+rVV10 points, proposed the structures. From 7 unlike places it found 1 site and traced 2 paths between sites, and 2 exchanges with one surface atom, of which DFT followed the lowest if it came within about 0.6 eV of the hops. Every energy here is DFT's, but which sites a saddle joins, and the stability of each point in other directions, rest on that corrected potential.", "left_out": "The energies have no zero-point or thermal part, and no spin–orbit coupling. The cell is neutral, and the surface has no defects but those named."}, "known_errors": ["Against 87 measured barriers on flat faces, mostly of metals, r²SCAN+rVV10's median error is 26% (0.08 eV), more often too high than too low, which misses our mark of 20%. Between cases that share an adatom or a substrate and differ by over 0.1 eV, it has the right order in 169 of 186 pairs, with a mean error of 47% of the mean difference. The measurements have errors too, and those of different laboratories sometimes differ severalfold. On the 67 that all three have, the median errors are 25% in r²SCAN+rVV10, 26% in PBEsol and 19% in RPBE.", "Against 26 measured adsorption energies of metal atoms, nearly all on metals, r²SCAN+rVV10's median error is 26% (0.53 eV; always guessing the measured median gives 15%), and it binds too strongly in 21. That misses our mark of 10%.", "A harder search from other starts, begun on another potential, was made for 24 random cases of this sort. It changed none of 31 barriers by over 0.03 eV, and 2 more had a value in only one of the searches. Rearranged structures are only met by chance, and it met one over 0.1 eV below the usual search's lowest in 1 of those cases. In one its lowest site was 1.6 eV (20%) higher.", "In 15 random cases on flat metals, two more layers with a finer k-mesh and more vacuum changed barriers by a mean of 0.01 eV (2% of their mean size) and at most 0.03 eV, and adsorption energies by a mean of 0.04 eV (1% or less of their mean size) and at most 0.14 eV. In 1 case the larger cell gave no barrier. In one more the two cells' lowest sites were unlike structures, 2.8 eV apart.", "In 11 random cases on flat metals, a wider cell changed barriers by a mean of 0.01 eV (3% of their mean size) and at most 0.07 eV, and adsorption energies by a mean of 0.04 eV (1% of their mean size) and at most 0.11 eV. In one more the two cells' lowest sites were unlike structures, 1.1 eV apart."], "meanings": "An adsorption energy is from the clean slab and the free atom, and is negative where the atom binds. A barrier for hopping is the highest saddle on the lowest route that was found from the adatom's lowest site to a copy of it, less that site's energy. A structure counts as rearranged, and not as a site, if an atom of the slab has left its place, or if the adatom lies over 2 Å below where it would touch the slab from above (by covalent radii). In an exchange the adatom takes a surface atom's place, and that atom becomes the adatom. Its barrier also counts from the lowest site.", "doubts": ["Some of these results are doubtful; see the notes after them."], "energies_eV": {"barrier for hopping, in the easiest direction": {"r²SCAN+rVV10": 0.067, "PBEsol": 0.032, "RPBE": 0.033}, "barrier for hopping, in any other direction": {"r²SCAN+rVV10": 1.822, "PBEsol": 1.968, "RPBE": 1.749}, "barrier for exchange with a surface atom": {"r²SCAN+rVV10": 0.071, "PBEsol": 0.034, "RPBE": 0.022}, "adsorption energy": {"r²SCAN+rVV10": -4.914, "PBEsol": -5.718, "RPBE": -4.412}, "adsorption energy in the rearranged structure": {"r²SCAN+rVV10": -5.579}}, "agreement_between_methods": ["The barrier for hopping spans 0.035 eV among these 3 methods, or 80% of their mean size.", "The adsorption energy spans 1.306 eV among these 3 methods, or 26% of their mean size.", "Of the easiest hop and exchange, the two lie within 0.02 eV in r²SCAN+rVV10, PBEsol and RPBE.", "They agree on the sign of each energy that more than one of them gives."], "rates_per_second": {"about": "At 25, 100, 250 and 400 °C, for crossing one copy of that saddle from the site that its barrier counts from, by transition-state theory with no tunnelling or recrossing. Every method takes r²SCAN+rVV10's prefactors, which treat the adatom alone, on a held slab, as a quantum harmonic oscillator. The prefactors haven't been checked against measurements, and an error of 0.1 eV in a barrier changes a rate 49-fold at 25 °C and 5.6-fold at 400 °C.", "hopping, in the easiest direction": {"prefactor": "1.7e12, 1.7e12, 1.7e12, 1.7e12 (from vibrations of 2.2, 4.1 and 4.9 THz at the site, and 4.9 and 5.2 THz across the saddle)", "note": "The barrier is under 3 kT from 25 °C in r²SCAN+rVV10, PBEsol and RPBE. The motion is then no longer by separate hops, and the rate is only a scale.", "r²SCAN+rVV10": "1.3e11, 2.2e11, 3.9e11, 5.5e11", "PBEsol": "5.0e11, 6.4e11, 8.5e11, 1.0e12", "RPBE": "4.8e11, 6.2e11, 8.3e11, 9.8e11", "fastest_over_slowest": "3.9, 3, 2.2, 1.8"}, "hopping, in any other direction": {"prefactor": "3.4e12, 3.4e12, 3.3e12, 3.3e12 (from vibrations of 2.2, 4.1 and 4.9 THz at the site, and 2.9 and 4.6 THz across the saddle)", "r²SCAN+rVV10": "5.4e-19, 8.3e-13, 9.4e-6, 7.6e-2", "PBEsol": "1.8e-21, 8.8e-15, 3.7e-7, 6.1e-3", "RPBE": "9.2e-18, 8.0e-12, 4.7e-5, 2.7e-1", "fastest_over_slowest": "5.0e3, 9.1e2, 1.3e2, 44"}, "exchange with a surface atom": {"prefactor": "1.7e12, 1.7e12, 1.7e12, 1.7e12 (assumed to be that for hopping in the easiest direction, so these rates may be tenfold off or more)", "note": "The barrier is under 3 kT from 25 °C in r²SCAN+rVV10, PBEsol and RPBE. The motion is then no longer by separate hops, and the rate is only a scale.", "r²SCAN+rVV10": "1.1e11, 1.9e11, 3.6e11, 5.1e11", "PBEsol": "4.6e11, 6.0e11, 8.2e11, 9.7e11", "RPBE": "7.3e11, 8.7e11, 1.1e12, 1.2e12", "fastest_over_slowest": "6.7, 4.6, 3, 2.3"}}, "routes_in_r²SCAN+rVV10": {"barrier for hopping, in the easiest direction": "The route runs along the close-packed rows. On the corrected potential the route has 1 move, of 2.5 Å, and advances by (-2.5, 0.0) Å.", "barrier for hopping, in any other direction": "The route runs across the close-packed rows. On the corrected potential the route has 1 move, of 3.6 Å, and advances by (0.0, 3.6) Å.", "barrier for exchange with a surface atom": "On the corrected potential the Cu atom that is pushed out ends 4.7 Å from where the adatom was, across the close-packed rows."}, "sites_and_saddles_in_r²SCAN+rVV10": {"lowest site": {"place": "a hollow of the trough", "nearest_neighbours_A": "1 Cu at 2.55, 2 Cu at 2.60, 2 Cu at 2.63", "height_over_the_clean_slab's_outermost_atom_A": 1.32, "most_displaced_atom_of_the_slab": "Cu, by 0.12 Å", "adatom's_Bader_charge_e": 1.2, "adatom's_Hirshfeld_moment_muB": 0.83, "cell's_moment_muB": 1.44, "change_in_the_work_function_eV": -0.76, "atoms_around_the_adatom_A": "Zr 0.00 0.00 0.00; Cu 0.07 0.00 -2.55; Cu -1.20 -1.90 -1.30; Cu -1.20 1.90 -1.30; Cu 1.32 1.87 -1.30; Cu 1.32 -1.87 -1.30; Cu -2.42 0.00 -2.35; Cu 2.56 0.00 -2.36"}, "saddle of the hop in the easiest direction": {"energy_over_the_lowest_site_eV": 0.067, "place": "a long bridge, in the trough", "nearest_neighbours_A": "2 Cu at 2.44, 2 Cu at 2.65", "height_over_the_clean_slab's_outermost_atom_A": 1.23, "most_displaced_atom_of_the_slab": "Cu, by 0.34 Å", "adatom's_Bader_charge_e": 1.25, "adatom's_Hirshfeld_moment_muB": 0.0, "change_in_the_work_function_eV": -0.74, "adatom's_rough_share_of_the_motion_along_the_path": 0.79, "atoms_around_the_adatom_A": "Zr 0.00 0.00 0.00; Cu 0.00 2.12 -1.21; Cu 0.00 -2.12 -1.21; Cu 1.22 0.00 -2.35; Cu -1.23 0.00 -2.35; Cu 2.43 1.74 -1.15; Cu 2.43 -1.74 -1.16; Cu -2.44 1.74 -1.16; Cu -2.44 -1.74 -1.16; Cu 0.00 1.80 -3.67; Cu 0.00 -1.80 -3.67"}, "saddle of the hop in another direction": {"energy_over_the_lowest_site_eV": 1.822, "place": "a short bridge, on a row", "nearest_neighbours_A": "2 Cu at 2.43", "height_over_the_clean_slab's_outermost_atom_A": 1.87, "most_displaced_atom_of_the_slab": "Cu, by 0.19 Å", "adatom's_Bader_charge_e": 0.88, "adatom's_Hirshfeld_moment_muB": 1.75, "cell's_moment_muB": 2.22, "change_in_the_work_function_eV": -0.9, "adatom's_rough_share_of_the_motion_along_the_path": 0.94, "atoms_around_the_adatom_A": "Zr 0.00 0.00 0.00; Cu 1.41 0.00 -1.98; Cu -1.41 0.00 -1.98; Cu 0.00 1.75 -2.97; Cu 0.00 -1.75 -2.97; Cu 1.25 3.53 -1.84; Cu 1.25 -3.53 -1.84; Cu -1.26 3.53 -1.84; Cu -1.26 -3.53 -1.84"}, "saddle of the exchange": {"energy_over_the_lowest_site_eV": 0.071, "nearest_neighbours_A": "1 Cu at 2.46, 1 Cu at 2.47, 1 Cu at 2.60, 1 Cu at 2.67", "height_over_the_clean_slab's_outermost_atom_A": 1.19, "most_displaced_atom_of_the_slab": "Cu, by 0.58 Å", "adatom's_Bader_charge_e": 1.26, "adatom's_Hirshfeld_moment_muB": 0.0, "change_in_the_work_function_eV": -0.69, "adatom's_rough_share_of_the_motion_along_the_path": 0.28, "atoms_around_the_adatom_A": "Zr 0.00 0.00 0.00; Cu -0.20 -2.23 -1.01; Cu -0.20 2.15 -1.19; Cu 1.06 0.11 -2.37; Cu -1.40 0.10 -2.27; Cu 2.22 -1.64 -1.12; Cu 2.25 1.83 -1.12; Cu -2.60 -1.67 -1.12; Cu -2.64 1.86 -1.13; Cu -0.18 -1.70 -3.58; Cu -0.18 1.90 -3.64"}, "end of the exchange": {"nearest_neighbours_A": "1 Cu at 2.64, 1 Cu at 2.65, 1 Cu at 2.66, 1 Cu at 2.68, 2 Cu at 2.69, 1 Cu at 2.74, 1 Cu at 2.77", "height_over_the_clean_slab's_outermost_atom_A": 0.38, "most_displaced_atom_of_the_slab": "Cu, by 2.78 Å, with its neighbours 1 Cu at 2.36, 1 Cu at 2.39, 1 Cu at 2.40, 1 Cu at 2.62, 1 Zr at 2.69 Å", "place": "in the place of the atom that it pushed out", "adatom's_Bader_charge_e": 1.47, "adatom's_Hirshfeld_moment_muB": 0.0, "change_in_the_work_function_eV": -0.27, "atoms_around_the_adatom_A": "Zr 0.00 0.00 0.00; Cu 2.61 -0.05 -0.43; Cu -2.63 0.06 -0.37; Cu 1.27 1.75 -1.54; Cu -1.30 1.76 -1.55; Cu 1.26 -1.82 -1.52; Cu -1.78 -1.86 0.77; Cu -1.30 -1.82 -1.58; Cu -0.02 -0.04 -2.77; Cu -0.02 3.46 -0.37; Cu -0.08 -3.52 -0.30; Cu 2.50 -0.05 -2.84; Cu -2.55 -0.04 -2.82"}}, "clean_surface": {"work_function_eV": {"r²SCAN+rVV10": 4.44, "PBEsol": 4.48, "RPBE": 4.18}, "top_layer's_d_band_centre_from_the_Fermi_level_eV": {"r²SCAN+rVV10": {"Cu": -2.43}}}, "free_atom": {"moment_muB": {"r²SCAN+rVV10": 4.0, "PBEsol": 4.0, "RPBE": 2.0}, "note": "Each is that method's lowest state, while the real atom has 2 unpaired electrons (by ASE's table)."}, "notes_on_the_results": {"doubts": ["The search met a structure in which the atom has gone beneath the surface, or displaced or reacted with its atoms, and which is 0.67 eV lower in r²SCAN+rVV10. So any barriers are those of a metastable adatom. In r²SCAN+rVV10 that structure is the exchange's end."]}, "run_times": ["r²SCAN+rVV10 relaxation of a bulk metal in the DFT code (1 atoms): 8 s on 8 vCPUs (AMD EPYC).", "r²SCAN+rVV10 relaxation of a clean slab (84 atoms): 425 s on 16 vCPUs (AMD EPYC).", "search for sites and paths on the learned potential PET-MAD-S v1.6.0 (85 atoms): 198 s on 8 vCPUs (Intel Xeon).", "r²SCAN+rVV10 single points that steer the search in the DFT code, 4 runs (85 atoms): 16 to 23 s each on one H100.", "search for sites and paths on the learned potential PET-MAD-S v1.6.0, corrected to the DFT points so far, 2 runs (85 atoms): 333 to 430 s each on 8 vCPUs (AMD EPYC, Intel Xeon).", "r²SCAN+rVV10 points that settle a minimum, and its search for lower states, in the DFT code, 2 runs (85 atoms): 43 to 45 s each on one H100.", "r²SCAN+rVV10 points that settle a saddle, and its search for lower states, in the DFT code, 4 runs (85 atoms): 54 to 76 s each on one H100.", "r²SCAN+rVV10 single point of a clean slab, with the search for lower states, in the DFT code (84 atoms): 434 s on 16 vCPUs (AMD EPYC).", "r²SCAN+rVV10 states of a free atom in the DFT code (1 atoms): 291 s on 8 vCPUs (AMD EPYC).", "r²SCAN+rVV10 single points for the adatom's vibrations in the DFT code, 3 runs (85 atoms): 29 to 44 s each on one H100.", "PBEsol relaxation of a bulk metal in the DFT code (1 atoms): 7 s on 8 vCPUs (AMD EPYC).", "PBEsol relaxation of a clean slab, 2 runs (84 atoms): 30 to 245 s each on 16 vCPUs (AMD EPYC).", "PBEsol single point of a clean slab, with the search for lower states, in the DFT code (84 atoms): 241 s on 16 vCPUs (AMD EPYC).", "PBEsol states of a free atom in the DFT code (1 atoms): 100 s on 8 vCPUs (AMD EPYC).", "PBEsol points that settle a minimum, and its search for lower states, in the DFT code (85 atoms): 59 s on one H100.", "PBEsol points that settle a saddle, and its search for lower states, in the DFT code, 4 runs (85 atoms): 51 to 68 s each on one H100.", "RPBE relaxation of a bulk metal in the DFT code (1 atoms): 6 s on 8 vCPUs (AMD EPYC).", "RPBE relaxation of a clean slab, 2 runs (84 atoms): 29 to 254 s each on 16 vCPUs (AMD EPYC).", "RPBE single point of a clean slab, with the search for lower states, in the DFT code (84 atoms): 245 s on 16 vCPUs (AMD EPYC).", "RPBE states of a free atom in the DFT code (1 atoms): 22 s on 8 vCPUs (AMD EPYC).", "RPBE points that settle a minimum, and its search for lower states, in the DFT code (85 atoms): 104 s on one H100.", "RPBE points that settle a saddle, and its search for lower states, in the DFT code, 4 runs (85 atoms): 43 to 53 s each on one H100."]}